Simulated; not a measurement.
{"formula": "Gd3Al2", "space_group": "P4_2/mnm", "property": "plasma frequency and Fermi velocity", "method": {"name": "r²SCAN", "program": "The DFT code and BoltzTraP2 26.3.1", "known_error": "In our tests on 28 metals, its plasma frequencies missed the measured ones by 13% in the median and were mostly too high, most of all in the magnets Fe and FeSn, at 1.7 and 2.6 times the measured."}, "notes": ["BoltzTraP2 interpolated the bands from 693 irreducible k-points. The sums over the Fermi surface are at 300 K, without spin–orbit coupling. The plasma frequency is Drude's, unscreened. All electrons are taken to have one mean free path λ, which isn't calculated. Correlations that make electrons heavier are left out.", "These are the figures of the magnetic order that is given, and can change much with that order.", "The remaining notes are on the crystal's structure and ground state.", "r²SCAN can choose the wrong magnetic order in a metal."], "caution": "The crystal's structure or ground state is in some doubt; see the notes after the results.", "values": {"plasma_frequency_eV": 1.86, "rms_fermi_velocity_1e5_m_per_s": 2.58, "resistivity_times_mean_free_path_1e-16_ohm_m2": 40.0, "lowest_plasma_frequency_eV": 1.62, "highest_plasma_frequency_eV": 2.27, "resistivity_times_mean_free_path_along_best_axis_1e-16_ohm_m2": 30.5, "resistivity_times_mean_free_path_along_worst_axis_1e-16_ohm_m2": 47.5, "spin_polarisation_of_current_percent": 47}, "structure": {"cell": {"a": 8.37, "c": 7.574}, "sites": [["Gd", "4d", 0, 0.5, 0.25], ["Gd", "4f", 0.1493, 0.1493, 0], ["Gd", "4g", 0.2887, 0.7113, 0], ["Al", "8j", 0.3842, 0.3842, 0.1872]], "relaxed_in": "r²SCAN", "starting_structure": "a calculated one from the Open Quantum Materials Database"}, "ground_state": {"method": "r²SCAN", "program": "dft", "energy_above_hull_meV_per_atom": 0, "magnetic_order": "ferromagnetic"}, "notes_on_the_results": {"notes": ["The plasma frequency is 1.62 eV in the ab plane and 2.27 along c, with a root mean square of 1.86.", "The resistivity times λ is 47.5 × 10⁻¹⁶ Ω m² in the ab plane and 30.5 along c, with a harmonic mean of 40.0.", "The mean plasma frequency is 1.60 eV for the majority spin and 0.96 eV for the minority spin, which add in squares. In these sums the two spins have 0.35 and 0.18 states per eV and atom, with root-mean-square velocities of 2.73 and 2.28 × 10⁵ m/s. With one relaxation time, the current's spin polarisation is 47%, in favour of the majority spin.", "The remaining notes are on the crystal's structure and ground state.", "Learned potentials relaxed some other structures of this formula and put them higher, and DFT didn't calculate them, so one may still be lower."]}, "run_times": {"this_property": ["r²SCAN single point with band energies, 18 runs (20 atoms, 180 k-points, spin-polarised): from 55 s (bands at 24 k-points) to 2.5 min (bands at 115 k-points) on 16 vCPUs (AMD EPYC), summing to 32 min.", "BoltzTraP2, band interpolation and Boltzmann transport, 5 runs (20 atoms): from 3 s (22 bands, 24 irreducible k-points) to 9 s (22 bands, 693 irreducible k-points) on 4 vCPUs (AMD EPYC), summing to 23 s.", "Together these used 8.7 vCPU-hours."]}}